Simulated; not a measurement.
{"series": "Capture at the (+2/+1) level of N_O in bixbyite In₂O₃, alone and with a neighbouring defect", "what_changes": "the neighbour", "about": "These values are gathered from the members' own records, and the series may have further members that aren't given here. A pair of members is compared in the methods that have both. The methods disagree on it if two put it in opposite orders, each by more than any stated margin, and it's otherwise too close to tell if one is within that margin. Signs are counted likewise. A percentage is null where the mean size is within the margin. Agreement between methods doesn't show that they're right.", "quantities": [{"quantity": "the level above the valence band, in eV", "methods_and_checks": ["DFT, in supercells of 120 to 224 sites, with the screened hybrid HSE06, r²SCAN with 1/ε∞ of exact exchange (DD-r²SCAN), the middle-range hybrid HISS and plain r²SCAN. Each has its own band edges and its own curves, along the line between the two charges' minima. A small v is a vacancy. HSE06's levels passed their lab check, missing 55 measured ones, mostly in Si, Ge and GaN, by 0.13 eV on average (10% of the gap), while HISS's and r²SCAN's failed it. HSE06's differences within a host missed by 0.14 eV, nearly their own mean size, its only three in oxides were about 0.4 eV too shallow, and no gate oxide or silicon nitride was checked."], "members": [{"member": "N_O", "note": "+1 is never the stable charge.", "HSE06": 1.54, "DD-r²SCAN": 2.07, "HISS": 2.11}, {"member": "N_O–v_In", "note": "It lies on site 2 of In's 2 kinds (6 O at a mean 2.19 Å in the crystal). +1 is never the stable charge. Its own record has further notes. In N_O–v_In(+2), N has left its site. In N_O–v_In(+1), N has left its site.", "HSE06": 2.4, "DD-r²SCAN": 2.7, "HISS": 2.83, "r²SCAN": 1.53}, {"member": "N_O–N_O", "note": "It's outside the gap in r²SCAN.", "HSE06": 2.52, "DD-r²SCAN": 3.1, "HISS": 3.12, "r²SCAN": 1.78}, {"member": "Mg_In–N_O", "note": "It lies on site 2 of In's 2 kinds (6 O at a mean 2.19 Å in the crystal).", "HSE06": 1.95, "DD-r²SCAN": 2.49, "HISS": 2.51, "r²SCAN": 1.16}, {"member": "Al_In–N_O", "note": "It lies on site 2 of In's 2 kinds (6 O at a mean 2.19 Å in the crystal). Its own record has further notes. In Al_In–N_O(+2), N has left its site.", "HSE06": 1.95, "DD-r²SCAN": 2.52, "HISS": 2.61, "r²SCAN": 1.09}, {"member": "N_O–Si_In", "note": "It lies on site 2 of In's 2 kinds (6 O at a mean 2.19 Å in the crystal). +1 is never the stable charge. Its own record has further notes.", "HSE06": 1.91, "DD-r²SCAN": 2.16, "HISS": 2.37}, {"member": "N_O–Zn_In", "note": "It lies on site 2 of In's 2 kinds (6 O at a mean 2.19 Å in the crystal). Its own record has further notes.", "HSE06": 2.0, "DD-r²SCAN": 2.55, "HISS": 2.54, "r²SCAN": 1.22}, {"member": "Ga_In–N_O", "note": "It lies on site 2 of In's 2 kinds (6 O at a mean 2.19 Å in the crystal). Its own record has further notes. In Ga_In–N_O(+2), N has left its site.", "HSE06": 1.93, "DD-r²SCAN": 2.5, "HISS": 2.57, "r²SCAN": 1.11}, {"member": "N_O–Sn_In", "note": "It lies on site 1 of In's 2 kinds (6 O at a mean 2.18 Å in the crystal). Its own record has further notes.", "HSE06": 1.2, "DD-r²SCAN": 1.4, "HISS": 1.57}]}, {"quantity": "the mean of the two charges' relaxation energies, in eV", "methods_and_checks": ["DFT, in supercells of 120 to 224 sites, with the screened hybrid HSE06, r²SCAN with 1/ε∞ of exact exchange (DD-r²SCAN), the middle-range hybrid HISS and plain r²SCAN. Each has its own band edges and its own curves, along the line between the two charges' minima. A small v is a vacancy. These missed their lab check: 20 in HSE06, mostly in GaN, were too large by 0.17 eV on average (53% of their mean), as an offset and not a factor, though changes within a host were good to 28%."], "members": [{"member": "N_O", "note": "+1 is never the stable charge.", "HSE06": 1.27, "DD-r²SCAN": 1.36, "HISS": 1.46, "r²SCAN": 1.06}, {"member": "N_O–v_In", "note": "It lies on site 2 of In's 2 kinds (6 O at a mean 2.19 Å in the crystal). +1 is never the stable charge. Its own record has further notes. In N_O–v_In(+2), N has left its site. In N_O–v_In(+1), N has left its site. HSE06's, DD-r²SCAN's, HISS's and r²SCAN's rest on an extended curve.", "HSE06": 1.5, "DD-r²SCAN": 1.62, "HISS": 1.67}, {"member": "N_O–N_O", "note": "HSE06's, DD-r²SCAN's, HISS's and r²SCAN's rest on an extended curve.", "HSE06": 1.14, "DD-r²SCAN": 1.18, "HISS": 1.26, "r²SCAN": 1.01}, {"member": "Mg_In–N_O", "note": "It lies on site 2 of In's 2 kinds (6 O at a mean 2.19 Å in the crystal). HSE06's, DD-r²SCAN's, HISS's and r²SCAN's rest on an extended curve.", "HSE06": 1.33, "DD-r²SCAN": 1.42, "HISS": 1.5, "r²SCAN": 1.16}, {"member": "Al_In–N_O", "note": "It lies on site 2 of In's 2 kinds (6 O at a mean 2.19 Å in the crystal). Its own record has further notes. In Al_In–N_O(+2), N has left its site. r²SCAN's rests on an extended curve.", "HSE06": 1.48, "DD-r²SCAN": 1.59, "HISS": 1.68, "r²SCAN": 1.28}, {"member": "N_O–Si_In", "note": "It lies on site 2 of In's 2 kinds (6 O at a mean 2.19 Å in the crystal). +1 is never the stable charge. Its own record has further notes. HSE06's, DD-r²SCAN's, HISS's and r²SCAN's rest on an extended curve."}, {"member": "N_O–Zn_In", "note": "It lies on site 2 of In's 2 kinds (6 O at a mean 2.19 Å in the crystal). Its own record has further notes. HSE06's, DD-r²SCAN's, HISS's and r²SCAN's rest on an extended curve.", "HSE06": 1.43, "DD-r²SCAN": 1.47, "HISS": 1.58, "r²SCAN": 1.23}, {"member": "Ga_In–N_O", "note": "It lies on site 2 of In's 2 kinds (6 O at a mean 2.19 Å in the crystal). Its own record has further notes. In Ga_In–N_O(+2), N has left its site.", "HSE06": 1.4, "DD-r²SCAN": 1.49, "HISS": 1.56, "r²SCAN": 1.2}, {"member": "N_O–Sn_In", "note": "It lies on site 1 of In's 2 kinds (6 O at a mean 2.18 Å in the crystal). Its own record has further notes. HSE06's, DD-r²SCAN's, HISS's and r²SCAN's rest on an extended curve. In r²SCAN the relaxation energy of N_O–Sn_In(+2) is from a calculated point that the curves leave out, where the carrier has partly spread.", "HSE06": 2.89, "DD-r²SCAN": 3.11, "HISS": 3.45}]}, {"quantity": "the classical barrier to capturing an electron, in eV, where the level is in the gap and the curves give one under 2.5", "methods_and_checks": ["DFT, in supercells of 120 to 224 sites, with the screened hybrid HSE06, r²SCAN with 1/ε∞ of exact exchange (DD-r²SCAN), the middle-range hybrid HISS and plain r²SCAN. Each has its own band edges and its own curves, along the line between the two charges' minima. A small v is a vacancy. These missed their lab check: half of 16 in HSE06 were 0.12 to 2.3 eV where the measured activation energy is under 0.09, so a high one doesn't show that the real capture is slow."], "members": [{"member": "N_O", "note": "+1 is never the stable charge.", "HSE06": 0.01, "DD-r²SCAN": 0.0, "HISS": 0.0, "r²SCAN": 0.01}, {"member": "N_O–v_In", "note": "It lies on site 2 of In's 2 kinds (6 O at a mean 2.19 Å in the crystal). +1 is never the stable charge. Its own record has further notes. In N_O–v_In(+2), N has left its site. In N_O–v_In(+1), N has left its site. HSE06's, DD-r²SCAN's and r²SCAN's rest on an extended curve."}, {"member": "N_O–N_O", "note": "HSE06's rests on an extended curve."}, {"member": "Mg_In–N_O", "note": "It lies on site 2 of In's 2 kinds (6 O at a mean 2.19 Å in the crystal). DD-r²SCAN's, HISS's and r²SCAN's rest on an extended curve.", "HSE06": 0.09, "DD-r²SCAN": 0.03, "HISS": 0.04}, {"member": "Al_In–N_O", "note": "It lies on site 2 of In's 2 kinds (6 O at a mean 2.19 Å in the crystal). Its own record has further notes. In Al_In–N_O(+2), N has left its site.", "DD-r²SCAN": 0.08}, {"member": "N_O–Si_In", "note": "It lies on site 2 of In's 2 kinds (6 O at a mean 2.19 Å in the crystal). +1 is never the stable charge. Its own record has further notes. HSE06's, DD-r²SCAN's, HISS's and r²SCAN's rest on an extended curve."}, {"member": "N_O–Zn_In", "note": "It lies on site 2 of In's 2 kinds (6 O at a mean 2.19 Å in the crystal). Its own record has further notes. HSE06's, DD-r²SCAN's and r²SCAN's rest on an extended curve.", "DD-r²SCAN": 0.05, "HISS": 0.06}, {"member": "Ga_In–N_O", "note": "It lies on site 2 of In's 2 kinds (6 O at a mean 2.19 Å in the crystal). Its own record has further notes. In Ga_In–N_O(+2), N has left its site.", "DD-r²SCAN": 0.04, "HISS": 0.06}, {"member": "N_O–Sn_In", "note": "It lies on site 1 of In's 2 kinds (6 O at a mean 2.18 Å in the crystal). Its own record has further notes. DD-r²SCAN's rests on an extended curve."}]}, {"quantity": "the classical barrier to capturing a hole, in eV, where the level is in the gap and the curves give one under 2.5", "methods_and_checks": ["DFT, in supercells of 120 to 224 sites, with the screened hybrid HSE06, r²SCAN with 1/ε∞ of exact exchange (DD-r²SCAN), the middle-range hybrid HISS and plain r²SCAN. Each has its own band edges and its own curves, along the line between the two charges' minima. A small v is a vacancy. These missed their lab check: half of 16 in HSE06 were 0.12 to 2.3 eV where the measured activation energy is under 0.09, so a high one doesn't show that the real capture is slow."], "members": [{"member": "N_O", "note": "+1 is never the stable charge. HISS's rests on an extended curve.", "HSE06": 0.03, "r²SCAN": 0.02}, {"member": "N_O–v_In", "note": "It lies on site 2 of In's 2 kinds (6 O at a mean 2.19 Å in the crystal). +1 is never the stable charge. Its own record has further notes. In N_O–v_In(+2), N has left its site. In N_O–v_In(+1), N has left its site.", "r²SCAN": 0.01}, {"member": "N_O–N_O"}, {"member": "Mg_In–N_O", "note": "It lies on site 2 of In's 2 kinds (6 O at a mean 2.19 Å in the crystal). DD-r²SCAN's and r²SCAN's rest on an extended curve.", "r²SCAN": 0.0}, {"member": "Al_In–N_O", "note": "It lies on site 2 of In's 2 kinds (6 O at a mean 2.19 Å in the crystal). Its own record has further notes. In Al_In–N_O(+2), N has left its site.", "HSE06": 0.06, "r²SCAN": 0.01}, {"member": "N_O–Si_In", "note": "It lies on site 2 of In's 2 kinds (6 O at a mean 2.19 Å in the crystal). +1 is never the stable charge. Its own record has further notes.", "DD-r²SCAN": 0.09}, {"member": "N_O–Zn_In", "note": "It lies on site 2 of In's 2 kinds (6 O at a mean 2.19 Å in the crystal). Its own record has further notes. r²SCAN's rests on an extended curve.", "r²SCAN": 0.0}, {"member": "Ga_In–N_O", "note": "It lies on site 2 of In's 2 kinds (6 O at a mean 2.19 Å in the crystal). Its own record has further notes. In Ga_In–N_O(+2), N has left its site.", "HSE06": 0.07, "r²SCAN": 0.0}, {"member": "N_O–Sn_In", "note": "It lies on site 1 of In's 2 kinds (6 O at a mean 2.18 Å in the crystal). Its own record has further notes."}]}]}